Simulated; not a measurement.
{"formula": "In3SeF7", "space_group": "P3m1", "property": "band gap under pressure", "method": {"name": "r²SCAN+rVV10, from cells of slightly less and more volume with the shape and atoms relaxed, at 0 K", "program": "dft", "known_error": "In our tests of r²SCAN on nine mostly stiff crystals without moments, the gap's dE/d ln V was on average 1.0 eV from the measured one and its dE/dP 7 meV per GPa, though a soft crystal's error per GPa can be many times that."}, "notes": ["Its molecules, chains or layers are only weakly bound to one another, so the modulus, and any slope per GPa, is rough.", "The remaining notes are on the crystal's structure and ground state.", "The gap of a halide in r²SCAN+rVV10 is typically 25 to 35% too narrow, by our tests."], "caution": "Some of these results are doubtful; see the notes after them.", "structure": {"cell": {"a": 6.814, "c": 5.673}, "sites": [["In", "3d", 0.1623, 0.8377, 0], ["Se", "1a", 0, 0, 0.3099], ["F", "1b", "1/3", "2/3", 0.8115], ["F", "3d", 0.4823, 0.5177, 0.1498], ["F", "3d", 0.8566, 0.1434, 0.8036]], "relaxed_in": "r²SCAN+rVV10", "starting_structure": "a calculated one from the Alexandria database"}, "values": {"gap_slope_with_pressure_meV_per_GPa": -134, "gap_slope_with_log_volume_eV": 1.41, "least_direct_gap_slope_with_log_volume_eV": 0.83, "hydrostatic_bulk_modulus_GPa": 10.5}, "ground_state": {"method": "r²SCAN+rVV10", "program": "dft", "energy_above_hull_meV_per_atom": 141, "band_gap_eV": 3.12, "magnetic_order": "none"}, "notes_on_the_results": {"notes": ["With 2% less and more volume (steps of 0.02 in ln V), and the shape and atoms relaxed, the pressure changes by +0.24 and −0.18 GPa, which is a bulk modulus of 10.5 GPa. Each 1% of volume changes a by 0.08% and c by 0.85%.", "The r²SCAN+rVV10 gap changes by −31 meV when squeezed and by +25 meV when stretched, so dE/d ln V is 1.41 eV and dE/dP is −134.4 meV per GPa.", "The least direct gap changes by −16 meV when squeezed and by +17 meV when stretched, so its dE/d ln V is 0.83 eV and its dE/dP is −79.1 meV per GPa.", "A slope of under 1 eV in the volume is within the method's error, so even its sign is unsure."]}, "run_times": {"this_property": ["r²SCAN+rVV10 relaxation in a fixed cell, 5 runs (11 atoms, 180 k-points): from 11 s (1 step) to 37 s (5 steps) on 16 vCPUs (Intel Xeon), summing to 1.8 min.", "r²SCAN+rVV10 single point with band energies, 3 runs (11 atoms, 48 k-points): from 31 s (bands at 50 k-points) to 35 s (bands at 51 k-points) on 4 vCPUs (Intel Xeon), summing to 97 s.", "Together these used 36 vCPU-minutes."]}}